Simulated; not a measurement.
{"formula": "Rb2KVI6", "space_group": "R-3", "property": "refractive index and optical absorption", "method": {"name": "r²SCAN+U+rVV10 by independent particles, moved to HSE06's gap, without excitons, local fields, phonons or spin–orbit coupling", "program": "dft", "known_error": "We have no test on magnets, and in our tests on 54 other crystals with direct gaps over 1.2 eV, it missed the refractive index measured below the gap by 3% on average."}, "notes": ["In a magnet one shift for all transitions is crude, and those within an ion's own shell, which colour many such crystals, are missing. If p, d or f levels of I form a band edge, spin–orbit coupling mixes them, which can brighten a weak or forbidden transition, though not one that parity forbids, and can shrink the spread between polarisations.", "HSE06 can hold up moments and open a false gap in a compound that is really a metal, as many with one d electron or a mixed valence are.", "The onsets share the error of HSE06's gap. In our tests on 44 magnetic insulators of 3d metals, HSE06 missed the measured gap, mostly an edge of absorption, by 0.7 eV on average, and was usually too wide.", "The remaining notes are on the crystal's structure and ground state.", "In our tests on five chlorides and bromides, the gap in r²SCAN with a U was up to 1.5 eV too narrow.", "With spin–orbit coupling a gap in r²SCAN+U+rVV10 is usually too narrow, so it needn't be nearer the real one than the gap without.", "r²SCAN+U+rVV10 can choose the wrong magnetic order, or give one to a crystal that really has none."], "caution": "Some of these results are doubtful; see the notes after them.", "structure": {"cell": {"a": 8.726, "c": 19.224}, "sites": [["Rb", "6c", 0, 0, 0.2556], ["K", "3a", 0, 0, 0], ["V", "3b", 0, 0, 0.5], ["I", "18f", 0.0452, 0.4385, 0.2489]], "relaxed_in": "r²SCAN+U+rVV10 (U = 1 eV on V)", "starting_structure": "a calculated one from the Alexandria database"}, "values": {"refractive_index_at_long_wavelengths": 1.95, "electronic_permittivity": 3.8, "refractive_index_at_589_nm": 2.27, "refractive_index_at_589_nm_by_polarisation": {"across c": 2.15, "along c": 2.49}, "birefringence_at_long_wavelengths": 0.011, "birefringence_at_589_nm": 0.339, "abbe_number": null, "onset_of_direct_absorption_at_1_per_μm_eV": 2.04, "onset_above_band_gap_eV": 0.05, "onset_of_direct_absorption_at_10_per_μm_eV": 3.29, "direct_absorption_at_589_nm_per_μm": 2.9, "efficiency_of_an_ideal_solar_cell_0.5_μm_thick_by_direct_absorption_percent": 20.7}, "ground_state": {"method": "r²SCAN+U+rVV10", "program": "dft", "energy_above_hull_meV_per_atom": 42, "magnetic_order": "ferromagnetic", "kind_of_order_is_decided_in_this_method": false}, "notes_on_the_results": {"notes": ["Every transition is moved up by 0.85 eV, which makes the least direct gap 1.99 eV, as in HSE06. That is also its band gap.", "The transition across r²SCAN+U+rVV10's least direct gap, at Γ, is weak: its Kane energy 2|p|²/m is 0.15 eV, as a mean over polarisations (0.00 across c and 0.45 along c). The first transition at that point whose mean Kane energy is 1 eV or more lies 1.30 eV higher.", "Some polarisation reaches 1 per μm at 2.00 eV, and at 2.13 eV all of them do, a spread of 0.13 eV. By axis, it is first reached at 2.13 eV across c and 2.00 eV along c.", "Up to 9 eV, the mean ε₂, smoothed by 0.1 eV, has 6 peaks, of which the lowest in energy and the most prominent are 0.89 at 2.2 eV, 2.5 at 3.5 eV, 2.9 at 5.2 eV and 5.6 at 8.3 eV.", "Light of 589 nm lies above the direct gap, so the index there is the real part of a complex one, which we haven't tested and which can change fast with the wavelength. The mean index rises by 0.0153 from 656 to 486 nm, for an Abbe number of 83.1, which doesn't count, since the crystal absorbs at or near those wavelengths.", "Sunlight (AM1.5G) offers 14.9 mA/cm² above the band gap of 1.99 eV, of which a film 500 nm thick on a mirror, with no reflection at its front, absorbs 13.4. With only the radiative loss of a perfect absorber with that gap, a film's efficiency would be 20.7%.", "Spin–orbit coupling, which is left out, narrows the band gap by an estimated 0.23 eV, and may move the onsets by as much. The absorption at 589 nm could then be much stronger.", "The remaining notes are on the crystal's structure and ground state.", "The magnetic order is undecided, since the lowest states are too close to rank with confidence. The spins lie 8.2 Å or more apart and hardly couple, so they would be paramagnetic at all but the lowest temperatures.", "The gap depends on the order: in r²SCAN+U+rVV10 and on the same k-points, another state, with opposed spins and no net moment, has a gap that is 0.05 eV wider."]}, "run_times": {"this_property": ["HSE06 single point with band energies (10 atoms, 3×3×3 k-mesh, bands at 3 k-points, spin-polarised): 91 s on 16 vCPUs (Intel Xeon).", "r²SCAN+U+rVV10 single point with independent-particle optics (10 atoms, 256 k-points, 148 bands, k·p interpolation between the k-points, spin-polarised): 50 s on 16 vCPUs (AMD EPYC).", "r²SCAN+U+rVV10 single point with independent-particle optics (10 atoms, 256 k-points, 1 k-point for the optics, 24 empty bands, spin-polarised): 2.0 min on 16 vCPUs (Intel Xeon).", "Together these used 69 vCPU-minutes."]}}